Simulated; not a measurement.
{"formula": "ScTi3", "space_group": "P6_3/mmc", "property": "orbital make-up of the electronic states", "method": {"name": "r²SCAN, with Löwdin's projections of the states", "program": "our DFT code", "known_error": "In our tests on 61 crystals, our DFT code and VASP agreed within 0.05 eV on a centre and 1 point on a share nine times in ten, but another choice of orbitals often changes a share by 10 to 60% of itself, and typically moves a centre by 0.1 eV, or by 0.3 for an early metal's d and 0.7 for a metal's p."}, "notes": ["Our DFT code projects the states on free atoms' orbitals, made orthogonal by Löwdin's method, and our own script averages over energy, so counts and shares are approximate.", "A shell's centre is the mean energy of the middle 80% of its filled states, over all its element's atoms, and its marks are the means around their 10% and 90% points. Its count includes its share of the bonds, so a formally empty shell has one too.", "Energies are from the Fermi level, and states are counted down to −17 eV. A shell may have gaps between its marks, so its centre is a mean and needn't be a level. Weight in a distant band can pull a mark far out, and the centre too.", "Densities of states are of both spins, and are converged to about 5%, except beside narrow peaks and in dips. Those at the Fermi level are averaged over about 0.1 eV, so beside a steep edge they take in its tail.", "The rest of the states lies in shells that aren't named, such as most elements' outer s, or in no orbital, as between the atoms. Most metals' empty p shells aren't projected on, so their neighbours' counts and shares take in part of that weight.", "The d shell of Sc is wide enough to take in part of the neighbours' states, so its weight in the filled states and at the Fermi level can be too high."], "caution": "The crystal's structure or ground state is in some doubt; see the notes after the results.", "values": {"filled_shells": {"Sc 3d": {"electrons_per_atom": 2.0, "centre_eV": -1.21, "lower_mark_eV": -2.4, "upper_mark_eV": -0.3}, "Ti 3d": {"electrons_per_atom": 2.9, "centre_eV": -1.09, "lower_mark_eV": -2.2, "upper_mark_eV": -0.3}}, "states_at_the_fermi_level_per_eV_per_atom": 0.86, "mean_states_per_eV_per_atom_in_ranges_from_the_fermi_level": {"−1.5 to 0 eV": 1.39, "−0.3 to 0 eV": 1.01, "0 to 0.3 eV": 0.85, "0 to 1.5 eV": 1.65}, "shares_at_the_fermi_level_percent": {"Ti 3d": 77, "Sc 3d": 12, "the rest": 11}, "states_at_the_fermi_level_per_eV_per_atom_of_its_element": {"Sc 3d": 0.43, "Ti 3d": 0.88}}, "structure": {"cell": {"a": 6.077, "c": 4.713}, "sites": [["Sc", "2c", "1/3", "2/3", 0.25], ["Ti", "6h", 0.8391, 0.6782, 0.25]], "relaxed_in": "r²SCAN", "starting_structure": "a calculated one from the Open Quantum Materials Database"}, "ground_state": {"method": "r²SCAN", "program": "our DFT code", "energy_above_hull_meV_per_atom": 75, "magnetic_order": "ferrimagnetic", "kind_of_order_is_decided_in_this_method": false}, "notes_on_the_results": {"notes": ["Within 1.5 eV of the Fermi level the density of states, per eV and atom and averaged over about 0.1 eV, is highest (2.50) at +1.40 eV. Within 1.5 eV of the Fermi level it is lowest (0.83) at +0.20 eV.", "The remaining notes are on the crystal's structure and ground state.", "The magnetic order is undecided, since the lowest states are too close to rank with confidence. DFT often gives a metal weak moments that the real one lacks, so this one's may not be real."]}, "run_times": {"this_property": ["Our DFT code, r²SCAN single point with density of states (8 atoms, 392 k-points, 2,366-point k-mesh for the density of states, spin-polarised): 48 s on 16 vCPUs (AMD EPYC)."]}}